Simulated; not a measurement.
{"formula": "Ba2CrNbO6", "space_group": "Fm-3m", "property": "band gap", "method": {"name": "HSE06, without phonons or spin–orbit coupling", "program": "dft", "known_error": "In our tests on 44 magnetic insulators of 3d metals, HSE06 missed the measured gap, mostly an edge of absorption, by 0.7 eV on average, and was usually too wide."}, "notes": ["Whether the gap is direct is judged in the zone of the magnetic cell, which is twice as large as the crystal's primitive cell and folds its bands.", "Excitations within a partly filled d shell can absorb light far below this gap.", "The remaining notes are on the crystal's structure and ground state.", "r²SCAN+U can choose the wrong magnetic order, or give one to a crystal that really has none."], "structure": {"cell": {"a": 8.06}, "sites": [["Ba", "8c", 0.25, 0.25, 0.25], ["Cr", "4a", 0, 0, 0], ["Nb", "4b", 0.5, 0.5, 0.5], ["O", "24e", 0.2515, 0, 0]], "relaxed_in": "r²SCAN+U (U = 1 eV on Cr)", "starting_structure": "a calculated one from the Alexandria database"}, "values": {"band_gap_eV": 3.51, "gap_type": "indirect", "least_direct_gap_eV": 3.72, "sizes_of_the_largest_moments_within_atomic_spheres_μB": {"Cr": 2.46}}, "ground_state": {"method": "r²SCAN+U", "program": "dft", "energy_above_hull_meV_per_atom": 0, "band_gap_eV": 2.35, "magnetic_order": "antiferromagnetic"}, "run_times": {"this_property": ["HSE06 single point with band energies (20 atoms, 32 k-points, bands at 1 k-point, spin-polarised): 39 s on 16 vCPUs (AMD EPYC)."]}}